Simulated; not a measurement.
{"material": "amorphous B₀.₇In₀.₃O₁.₅ on GaN", "family": "amorphous insulators on GaN and silicon carbide", "design": {"channel": "GaN", "host": "B", "guest": "In", "share": 0.3, "nitrogen": 0}, "what": "one cell of amorphous B₀.₇In₀.₃O₁.₅", "formula": "In15B35O75", "method": "Quenched from the melt with the learned potential PET-MAD, which also gave the vibrations, and relaxed with its cell in r²SCAN (our DFT code). The gap with vibrations is from one snapshot, so its difference from the gap at rest is noisy. A gap is at Γ. It passes over one filled level for every 20 anions, and up to as many empty ones that are spread over fewer than ten atoms. The optical permittivity is from r²SCAN in VASP.", "check_against_measurements": {"summary": "Barriers for holes were compared with 18 photoemission values from three groups, mostly of simple oxides on GaN. A change of insulator within one group's values was 0.63 eV off, against 1.03 eV for predicting no change, but among the metal oxides alone it was hardly better than predicting no change. Barriers for electrons failed the same check (1.6 eV off, no better than no change), and oxynitrides, the interface's own dipole and the other properties are unchecked.", "properties": {"barrier for holes": {"bar": "missed, with an error in a change of 0.63 eV, where 0.5 was allowed and predicting no change gives 1.03", "least_change_taken_as_resolved": "0.65 eV"}}, "failed": {"barrier for electrons": "an error in a change of 1.63 eV, against a bar of 0.50 and 1.60 for predicting no change"}}, "known_limit": "Against 12 measured cases on GaN and SiC, ten of this method's conduction edges were within about 0.8 eV, as often high as low. MgO's was about 3 eV too low, and that of an oxide of Al and Ti 1.5 eV too high. So a change in the barrier for electrons between insulators was no better than predicting none.", "caveats": ["By our own rule, a cell is partly crystallised if its cations' strongest Bragg peak is over half a perfect crystal's. Glassy ones have 0.15 to 0.4 of it, and some lie between.", "The hybrid's gaps of these glasses can miss those of real films by about 2 eV either way. Silica's is 9.9 eV against a measured 8.9 (Afanas'ev and Stesmans, 2000), and MgO's barriers on GaN are 2.3 eV for holes and 0.1 for electrons, against a measured 1.2 and 2.8 (Supardan and colleagues, 2019)."], "quench_ps": 15.0, "partly_crystallised": false, "density_g_cm3": 3.256, "optical_permittivity_zz": 2.507, "gap_ev": {"r2scan": 3.61, "hse06": 4.779, "dielectric_dependent_pbe0": 7.078, "dielectric_dependent_pbe0_with_vibrations": 6.579}, "cations": {"B": {"anions_around": 3.0, "median_bond_angstrom": 1.369}, "In": {"anions_around": 5.4, "median_bond_angstrom": 2.152}}, "largest_force_left_ev_angstrom": 0.045, "structure_from_learned_potential": {"lattice_angstrom": [[11.899, 0.0, 0.0], [0.0, 11.899, 0.0], [0.0, 0.0, 11.899]], "sites_fractional": [["B", 0.926, 0.217, 0.3382], ["O", 0.3151, 0.6872, 0.5936], ["O", 0.1677, 0.8226, 0.6004], ["O", 0.4716, 0.0333, 0.6422], ["B", 0.0407, 0.0444, 0.3807], ["O", 0.2672, 0.6583, 0.1061], ["O", 0.7355, 0.1343, 0.5861], ["B", 0.6097, 0.464, 0.967], ["O", 0.4445, 0.2473, 0.8577], ["In", 0.9564, 0.4389, 0.3457], ["B", 0.8132, 0.2147, 0.6168], ["O", 0.428, 0.8725, 0.1221], ["O", 0.5235, 0.4797, 0.3492], ["B", 0.9375, 0.6886, 0.8317], ["O", 0.8567, 0.2924, 0.3852], ["In", 0.1303, 0.9927, 0.6397], ["O", 0.596, 0.327, 0.6378], ["O", 0.1035, 0.1328, 0.918], ["O", 0.9067, 0.1191, 0.9128], ["O", 0.4677, 0.9651, 0.8886], ["O", 0.4629, 0.6322, 0.7929], ["B", 0.2883, 0.309, 0.5046], ["O", 0.1204, 0.7923, 0.2568], ["In", 0.7615, 0.0811, 0.9868], ["O", 0.9541, 0.9476, 0.673], ["B", 0.8982, 0.8702, 0.734], ["O", 0.0655, 0.5343, 0.0406], ["O", 0.627, 0.1764, 0.0495], ["In", 0.2965, 0.7753, 0.2359], ["O", 0.5981, 0.3765, 0.8922], ["B", 0.156, 0.8364, 0.9529], ["B", 0.2755, 0.7933, 0.6192], ["O", 1.0, 0.2635, 0.2592], ["B", 0.5149, 0.8332, 0.0558], ["B", 0.5389, 0.1769, 0.3413], ["O", 0.8724, 0.6773, 0.1823], ["In", 0.8602, 0.0148, 0.5332], ["B", 0.1337, 0.3986, 0.6355], ["O", 0.5448, 0.1754, 0.2267], ["O", 0.2382, 0.7838, 0.8842], ["B", 0.0327, 0.2186, 0.6216], ["B", 0.6675, 0.7621, 0.3003], ["B", 0.5642, 0.6118, 0.7242], ["O", 0.8409, 0.6445, 0.8688], ["O", 0.251, 0.2536, 0.4151], ["B", 0.6958, 0.3651, 0.5927], ["O", 0.687, 0.6613, 0.2482], ["B", 0.0733, 0.4562, 0.1235], ["O", 0.6361, 0.7595, 0.4116], ["B", 0.9948, 0.5882, 0.5206], ["O", 0.6665, 0.6304, 0.7754], ["O", 0.6981, 0.3037, 0.1843], ["O", 0.5353, 0.4753, 0.0518], ["O", 0.1137, 0.152, 0.5837], ["In", 0.0389, 0.6783, 0.1588], ["O", 0.329, 0.956, 0.26], ["B", 0.6754, 0.8486, 0.7001], ["O", 0.9566, 0.7966, 0.8005], ["B", 0.6946, 0.9064, 0.1439], ["O", 0.4381, 0.6435, 0.2549], ["O", 0.276, 0.7443, 0.4096], ["O", 0.782, 0.8813, 0.4685], ["B", 0.1546, 0.0331, 0.8892], ["O", 0.9935, 0.6241, 0.6326], ["B", 0.0534, 0.5736, 0.715], ["O", 0.1349, 0.4962, 0.7029], ["B", 0.0014, 0.1397, 0.9713], ["B", 0.3275, 0.6711, 0.4799], ["O", 0.0837, 0.7626, 0.0034], ["O", 0.0681, 0.5009, 0.2299], ["O", 0.6455, 0.0474, 0.8599], ["O", 0.2066, 0.0146, 0.7915], ["O", 0.6034, 0.246, 0.4061], ["O", 0.4692, 0.1065, 0.4003], ["O", 0.3561, 0.8666, 0.668], ["O", 0.6748, 0.8635, 0.2485], ["O", 0.6914, 0.4384, 0.5054], ["O", 0.4395, 0.4342, 0.7883], ["O", 0.9934, 0.1656, 0.0856], ["O", 0.7955, 0.3247, 0.6351], ["O", 0.1465, 0.9481, 0.9697], ["In", 0.427, 0.599, 0.0794], ["B", 0.794, 0.6162, 0.2339], ["O", 0.3805, 0.0711, 0.0999], ["In", 0.4067, 0.8065, 0.8369], ["In", 0.5022, 0.4489, 0.5332], ["In", 0.4777, 0.1255, 0.9697], ["O", 0.6985, 0.5385, 0.9528], ["O", 0.4005, 0.3066, 0.5395], ["O", 0.6193, 0.8787, 0.0569], ["In", 0.2924, 0.0896, 0.3799], ["In", 0.5359, 0.1755, 0.5643], ["O", 0.2221, 0.3839, 0.5663], ["O", 0.6383, 0.8208, 0.5975], ["O", 0.0497, 0.3241, 0.6614], ["O", 0.027, 0.9577, 0.4599], ["O", 0.0027, 0.4771, 0.5021], ["O", 0.5508, 0.5867, 0.6193], ["O", 0.7774, 0.9782, 0.1222], ["O", 0.2946, 0.0061, 0.5413], ["O", 0.3321, 0.5457, 0.915], ["B", 0.4554, 0.5703, 0.3408], ["B", 0.4945, 0.347, 0.8477], ["O", 0.0339, 0.6164, 0.8227], ["O", 0.9227, 0.1733, 0.6196], ["In", 0.1798, 0.62, 0.9446], ["O", 0.5918, 0.8634, 0.782], ["B", 0.7329, 0.6028, 0.8654], ["O", 0.0798, 0.3443, 0.0973], ["B", 0.6889, 0.8233, 0.4921], ["B", 0.5747, 0.9625, 0.8421], ["B", 0.0275, 0.2545, 0.1463], ["B", 0.3819, 0.9776, 0.1598], ["O", 0.1302, 0.0652, 0.3221], ["O", 0.9898, 0.6647, 0.4366], ["O", 0.8093, 0.5085, 0.2777], ["O", 0.4902, 0.7431, 0.9887], ["O", 0.3908, 0.5822, 0.442], ["B", 0.3782, 0.9786, 0.6143], ["O", 0.7831, 0.8676, 0.7308], ["In", 0.0965, 0.7968, 0.4292], ["O", 0.9372, 0.1076, 0.3766], ["B", 0.6259, 0.223, 0.1576], ["B", 0.4069, 0.5344, 0.8302], ["In", 0.6867, 0.3887, 0.3338]]}, "structure_after_r2scan": {"lattice_angstrom": [[11.624, -0.12, -0.099], [-0.12, 11.914, 0.152], [-0.099, 0.152, 12.159]], "sites_fractional": [["B", 0.9255, 0.2182, 0.3351], ["O", 0.3228, 0.693, 0.584], ["O", 0.1684, 0.8215, 0.5898], ["O", 0.4769, 0.0358, 0.6429], ["B", 0.0361, 0.0424, 0.3743], ["O", 0.258, 0.6537, 0.1046], ["O", 0.7337, 0.1362, 0.5817], ["B", 0.6109, 0.4698, 0.9769], ["O", 0.4472, 0.2461, 0.8647], ["In", 0.9651, 0.4395, 0.3445], ["B", 0.8162, 0.2156, 0.609], ["O", 0.4092, 0.8731, 0.1154], ["O", 0.5192, 0.4787, 0.3475], ["B", 0.944, 0.6842, 0.8215], ["O", 0.8639, 0.2939, 0.3867], ["In", 0.1336, 0.9892, 0.6355], ["O", 0.6005, 0.3297, 0.636], ["O", 0.1158, 0.1309, 0.9278], ["O", 0.9168, 0.0903, 0.9208], ["O", 0.4625, 0.9647, 0.8922], ["O", 0.4571, 0.633, 0.7932], ["B", 0.2891, 0.3086, 0.496], ["O", 0.1169, 0.7914, 0.249], ["In", 0.7705, 0.0688, 0.0025], ["O", 0.9537, 0.9472, 0.6655], ["B", 0.8999, 0.8687, 0.729], ["O", 0.0499, 0.5345, 0.0379], ["O", 0.6433, 0.1757, 0.0582], ["In", 0.2944, 0.7731, 0.2304], ["O", 0.5971, 0.3827, 0.9054], ["B", 0.1517, 0.8317, 0.945], ["B", 0.2783, 0.7943, 0.6117], ["O", 0.9956, 0.2631, 0.2521], ["B", 0.502, 0.8362, 0.0571], ["B", 0.548, 0.1741, 0.3423], ["O", 0.8643, 0.6893, 0.1881], ["In", 0.8587, 0.0167, 0.5287], ["B", 0.1395, 0.4003, 0.6234], ["O", 0.561, 0.1647, 0.2316], ["O", 0.233, 0.7789, 0.8795], ["B", 0.0402, 0.2162, 0.6139], ["B", 0.6558, 0.7645, 0.3221], ["B", 0.5608, 0.6111, 0.7287], ["O", 0.8477, 0.6428, 0.8661], ["O", 0.2503, 0.2529, 0.4088], ["B", 0.7007, 0.3687, 0.5886], ["O", 0.6947, 0.6626, 0.2925], ["B", 0.0676, 0.4571, 0.1205], ["O", 0.6104, 0.7694, 0.4268], ["B", 0.997, 0.5871, 0.5153], ["O", 0.6649, 0.6325, 0.7807], ["O", 0.7026, 0.3111, 0.1886], ["O", 0.5378, 0.4802, 0.061], ["O", 0.1202, 0.1495, 0.5777], ["In", 0.0313, 0.6801, 0.1496], ["O", 0.33, 0.9582, 0.2597], ["B", 0.6719, 0.8519, 0.7092], ["O", 0.9652, 0.7908, 0.7847], ["B", 0.6838, 0.9031, 0.1563], ["O", 0.4366, 0.6437, 0.2515], ["O", 0.2754, 0.7441, 0.4016], ["O", 0.7682, 0.8841, 0.4765], ["B", 0.1567, 0.0319, 0.8871], ["O", 0.9939, 0.621, 0.6243], ["B", 0.0586, 0.5708, 0.7043], ["O", 0.1419, 0.4959, 0.6901], ["B", 0.0103, 0.1295, 0.9762], ["B", 0.3315, 0.6753, 0.4736], ["O", 0.0741, 0.7579, 0.9929], ["O", 0.0696, 0.5019, 0.2235], ["O", 0.646, 0.0473, 0.8764], ["O", 0.2004, 0.0178, 0.788], ["O", 0.6088, 0.2491, 0.4044], ["O", 0.4748, 0.1053, 0.4017], ["O", 0.3566, 0.8676, 0.6677], ["O", 0.6527, 0.857, 0.2557], ["O", 0.6929, 0.4439, 0.5027], ["O", 0.4365, 0.4345, 0.7969], ["O", 0.9944, 0.1645, 0.0842], ["O", 0.8039, 0.3257, 0.6251], ["O", 0.1484, 0.9424, 0.9636], ["In", 0.4209, 0.5965, 0.0805], ["B", 0.7961, 0.6241, 0.2508], ["O", 0.3864, 0.0758, 0.1021], ["In", 0.4043, 0.8063, 0.8361], ["In", 0.5034, 0.4526, 0.5318], ["In", 0.4895, 0.1248, 0.9746], ["O", 0.7004, 0.5463, 0.9588], ["O", 0.4033, 0.305, 0.533], ["O", 0.6081, 0.8854, 0.0667], ["In", 0.2946, 0.0894, 0.3767], ["In", 0.5394, 0.1787, 0.5611], ["O", 0.2259, 0.3881, 0.552], ["O", 0.6282, 0.8228, 0.6107], ["O", 0.0583, 0.3206, 0.6533], ["O", 0.0217, 0.9546, 0.452], ["O", 0.0116, 0.477, 0.4984], ["O", 0.5486, 0.5816, 0.6278], ["O", 0.776, 0.9695, 0.1407], ["O", 0.2982, 0.0063, 0.5381], ["O", 0.329, 0.543, 0.919], ["B", 0.4543, 0.5713, 0.3383], ["B", 0.4936, 0.3489, 0.8575], ["O", 0.039, 0.6093, 0.8104], ["O", 0.9263, 0.1714, 0.6109], ["In", 0.1733, 0.6151, 0.944], ["O", 0.59, 0.8673, 0.791], ["B", 0.7351, 0.6054, 0.8685], ["O", 0.0787, 0.3463, 0.0953], ["B", 0.6719, 0.8275, 0.5048], ["B", 0.5726, 0.9636, 0.8513], ["B", 0.0264, 0.2543, 0.1433], ["B", 0.378, 0.9806, 0.1598], ["O", 0.1278, 0.0643, 0.3173], ["O", 0.9881, 0.6629, 0.4308], ["O", 0.8158, 0.5117, 0.2795], ["O", 0.482, 0.7455, 0.9923], ["O", 0.3963, 0.5874, 0.4398], ["B", 0.3825, 0.9795, 0.6129], ["O", 0.7829, 0.8685, 0.7386], ["In", 0.0951, 0.7986, 0.4184], ["O", 0.9325, 0.1072, 0.3722], ["B", 0.6384, 0.2218, 0.1631], ["B", 0.4027, 0.5337, 0.8345], ["In", 0.6856, 0.396, 0.3332]]}, "run_times": ["r²SCAN and HSE06 on the channel's crystal in our DFT code (4 atoms): 11 s on 16 vCPUs (Intel Xeon).", "melt, quench and vibrations of the glass with PET-MAD, 6 runs (125 atoms): 3,829 to 4,090 s each on 4 vCPUs (AMD EPYC).", "r²SCAN relaxation of the glass in our DFT code, 6 runs (125 atoms): 178 to 746 s each on 16 vCPUs (AMD EPYC).", "levels of the glass in our DFT code, once with HSE06 and twice with dielectric-dependent PBE0, 6 runs (125 atoms): 218 to 425 s each on 16 vCPUs (AMD EPYC, Intel Xeon).", "melt and quench of the insulator on the channel with PET-MAD, 10 runs (312 atoms): 775 to 1,679 s each on 16 vCPUs (AMD EPYC, Intel Xeon).", "r²SCAN relaxation of the stack in our DFT code, 10 runs (402 atoms): 440 to 1,027 s each on 16 vCPUs (AMD EPYC, Intel Xeon)."]}